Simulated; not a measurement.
{"formula": "Cd2UO5", "space_group": "C2/c", "property": "surface energy and band edges", "of": {"face": "(0 0 1)", "termination": "half a plane of O, with Cd at 0.21 Å beneath it as cut"}, "method": {"name": "r²SCAN on a slab", "program": "dft"}, "notes": ["The cut leaves half of one plane on each side, and a face that ends in a whole plane can have very different values.", "The cut breaks 16.0 Cd–O (2.21 to 2.53 Å) and 3.2 U–O (2.27 Å) bonds per nm², for the two new faces together.", "The slab is bare and stoichiometric. A learned potential (PET-OMat) chose its cut and starting positions, from which r²SCAN relaxed it.", "The values leave out spin–orbit coupling.", "The remaining notes are on the crystal's structure and ground state.", "Where empty 5f levels set the gap, that in r²SCAN can be far narrower than a hybrid functional's, and we haven't tested it against measurement.", "With spin–orbit coupling a gap in r²SCAN is usually too narrow, so it needn't be nearer the real one than the gap without."], "caution": "Some of these results are doubtful; see the notes after them.", "structure": {"cell": {"a": 11.642, "b": 5.368, "c": 8.045, "beta": 111.25}, "sites": [["Cd", "8f", 0.1503, 0.4813, 0.2776], ["U", "4a", 0, 0, 0], ["O", "4e", 0, 0.1943, 0.25], ["O", "8f", 0.0906, 0.2954, 0.9681], ["O", "8f", 0.1656, 0.1723, 0.6377]], "relaxed_in": "r²SCAN", "starting_structure": "a calculated one from the Materials Project", "slab": {"atoms": 64, "thickness_A": 15.0, "surface_cell": {"a": 5.37, "b": 11.64, "gamma": 90.0}}}, "values": {"surface_energy_J_per_m2": null, "ionisation_energy_eV": null, "electron_affinity_eV": null}, "ground_state": {"method": "r²SCAN", "program": "dft", "energy_above_hull_meV_per_atom": 22, "magnetic_order": "none"}, "notes_on_the_results": {"notes": ["More than 3.5 Å below the face, neighbouring atoms move 0.5 Å against each other as the slab relaxes, so it may no longer be a piece of this crystal. So its figures are unreliable, and none is given as a value."], "on_the_method": {"known_error": "None applies, since it gives no value."}}, "run_times": {"this_property": ["The learned potential PET-OMat, first guess at the structure, which DFT may not use (16 atoms): 12 s on 4 vCPUs (Intel Xeon).", "The learned potential PET-OMat, screening and relaxations of candidate slabs, 4 runs (at most 128 atoms): from 65 s (1 face) to 10 min (14 faces) on 16 vCPUs, summing to 15 min.", "r²SCAN relaxation in a fixed cell, 2 runs (6 k-points, cell with vacuum): 98 s (48 atoms, 6 steps) and 1.9 min (32 atoms, 5 steps) on 4 vCPUs (Intel Xeon).", "r²SCAN relaxation in a fixed cell, 3 runs (6 k-points, cell with vacuum): from 21 s (48 atoms, 6 steps) to 95 s (80 atoms, 11 steps) on 16 vCPUs (AMD EPYC), summing to 2.9 min.", "r²SCAN single point, 6 runs: from 14 s (16 atoms, 60 k-points) to 1.9 min (48 atoms, 12 k-points, cell with vacuum) on 4 vCPUs, summing to 3.9 min.", "r²SCAN single point, 3 runs (cell with vacuum): from 18 s (48 atoms, 12 k-points) to 52 s (80 atoms, 12 k-points) on 16 vCPUs (AMD EPYC), summing to 1.7 min.", "r²SCAN single point with band energies, 2 runs (12 k-points, cell with vacuum): 37 s (48 atoms, bands at 22 k-points) and 78 s (80 atoms, bands at 20 k-points) on 16 vCPUs (AMD EPYC).", "r²SCAN single point with band energies, 2 runs (16 atoms, bands at 1 k-point): 10 s (45 k-points) and 10 s (30 k-points) on 4 vCPUs (AMD EPYC).", "HSE06 single point with band energies (16 atoms, 45 k-points, bands at 1 k-point): 1.7 min on 16 vCPUs (AMD EPYC).", "HSE06 single point (32 atoms, 6 k-points, cell with vacuum): 3.6 min on 16 vCPUs (AMD EPYC).", "Together these used 7.7 vCPU-hours.", "These runs were for 3 cuts of its faces together."]}}